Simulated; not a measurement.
{"formula": "Y3Pd2Si3", "space_group": "Cmcm", "property": "dilute substitutional solute", "of": {"solute": "Ga"}, "method": {"name": "r²SCAN supercell, relaxed in a fixed cell and corrected for its strain", "program": "dft", "known_error": "In pure non-magnetic metals, plain r²SCAN missed 22 measured heats of solution by 0.13 eV on average and up to 0.5, 32 changes of volume by 0.6 Å³ and up to 3.8, with transition metals' the worst, and 18 bindings with a vacancy by 0.07 eV and up to 0.2, and all three heats at saturation were 0.3 to 0.7 eV too high; no compound was checked."}, "notes": ["One atom of Ga took the place of one of Si or Pd or Y in a supercell of 80 atoms that repeats every 10.4 Å, and the atoms were relaxed in the fixed cell. Each of five unlike sites was calculated.", "An element's sites are numbered in the order in which the structure lists them."], "caution": "Some of these results are doubtful; see the notes after them.", "values": {"replaces": "Si", "site": ["Si", "8f", 0, 0.1052, 0.0392], "heat_of_solution_from_its_element_eV": -1.04, "chemical_potential_of_the_replaced_atom_for_that_heat_from_its_element_eV": -1.31, "heat_of_solution_at_saturation_eV": 0.11, "change_of_volume_Å3_per_solute_atom": 3.3}, "structure": {"cell": {"a": 4.255, "b": 10.408, "c": 14.189}, "sites": [["Y", "4c", 0, 0.1317, 0.25], ["Y", "8f", 0, 0.4087, 0.1096], ["Pd", "8f", 0, 0.2995, 0.5965], ["Si", "4c", 0, 0.8358, 0.25], ["Si", "8f", 0, 0.1052, 0.0392]], "relaxed_in": "r²SCAN", "starting_structure": "a calculated one from the Materials Project"}, "ground_state": {"method": "r²SCAN", "program": "dft", "energy_above_hull_meV_per_atom": 4, "magnetic_order": "none"}, "notes_on_the_results": {"notes": ["Its heat of solution on Si2 is −1.04 eV, counted from α-Ga (space group Cmce), so dissolving it gives off heat. That is for the growth of the host that favours the solute most, with a chemical potential, counted from the element at 0 K, of −1.31 eV for Si, in equilibrium with solid YPdSi from the Materials Project and solid YPd from the Materials Project. The heat would be −0.79 eV on Si1, 0.01 eV on Pd, 1.71 eV on Y1 and 2.09 eV on Y2, in the growth that favours each. So those differences needn't be site preferences. The Ga prefers the site of Si2 to that of Pd by 1.04 eV where the host is grown poorest in Si, and the site of Si2 to that of Pd by 0.59 eV where it is poorest in Pd or Y. At saturation the heat on Si2 is 0.11 eV, with chemical potentials, counted from the elements at 0 K, of −0.69 eV for Ga and −0.86 eV for Si, in equilibrium with solid Y₃PdSi₃ from Alexandria, solid YPdSi from the Materials Project and solid Y₂GaSi from OQMD. That heat depends on how stable solid Y₃PdSi₃ and solid Y₂GaSi really are, for which only a predicted structure was used. The higher the heat at saturation, the less dissolves.", "With the Ga on Si2, relaxing moves the nearest atoms: 1 Si by 0.03 Å outwards; 3 Pd by 0.06 Å outwards. The Ga ends 0.04 Å off the site, and as nearest neighbours has 1 Si at 2.52 Å, 3 Pd at 2.53 to 2.82 Å and 2 Y at 3.01 Å. By the cell's stress and the host's bulk modulus, each atom of Ga would swell the crystal by 3.3 Å³, or 17% of a mean atom's volume. This state has no moments, and no run started with one on the solute.", "On Si1 the Ga would change the volume by +2.3 Å³, and has 2 Pd at 2.68 Å and 7 Y at 3.02 to 3.06 Å. On Pd it would change the volume by +1.1 Å³, and has 4 Si at 2.51 to 3.15 Å and 3 Y at 2.91 to 2.99 Å. On Y1 it would change the volume by −4.5 Å³, ends 1.14 Å off the site, and has 2 Pd at 2.61 Å, 1 Si at 2.66 Å and 2 Y at 3.00 Å. On Y2 it would change the volume by −5.7 Å³, ends 0.67 Å off the site, and has 3 Pd at 2.65 to 3.05 Å and 2 Si at 2.66 Å.", "No site between the atoms was calculated. Each cell was relaxed again after the Ga had been pushed 0.3 Å off its place, so that no symmetry could hold it. That lowered the cell's energy by 0.11 eV for the lone Ga on Y1, and the results above are for that form. A lower form may still have been missed. Zero-point motion and the entropy of vibrations are left out."]}, "run_times": {"this_property": ["Choice of a supercell: 3 s on 16 vCPUs (AMD EPYC).", "r²SCAN single point, 15 runs: from 40 s (16 atoms, 480 k-points) to 5.2 min (80 atoms, 96 k-points) on 16 vCPUs, summing to 38 min.", "r²SCAN relaxation in a fixed cell, 16 runs (80 atoms, 18 k-points): from 53 s (4 steps) to 3.8 min (11 steps) on 16 vCPUs, summing to 27 min.", "Together these used 18 vCPU-hours.", "Its runs, timed or not, include those on the perfect crystal, but not any shared ones behind its elements' energies and its competing phases."]}}